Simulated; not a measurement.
{"formula": "Gd2Mo2C3", "space_group": "C2/m", "property": "optical response and colour of a metal", "method": {"name": "r²SCAN", "program": "dft", "known_error": "In our tests on 21 metals, its reflectance near 633 nm missed the measured one by 4 percentage points in the median, but by 19 to 28 in copper, TiN and AuAl₂, and in an earlier test by 38 in VN."}, "notes": ["The spectrum is that of independent particles, without local fields or spin–orbit coupling. The free electrons' damping isn't calculated, but taken as 0.1 eV. The transitions between bands are smeared by 0.1 eV, and their lifetimes, which would smooth peaks and dips, are left out.", "A reflectance is a flat surface's at normal incidence, and the colour is that of its mirror reflection in daylight. They and ε are means over polarisations. The film is free-standing and has that mean ε, and the sunlight is AM1.5G. The sphere is far smaller than the wavelength, and a value for a range is a mean over photon energy.", "These are the figures of the magnetic order that is given, and can change much with that order. The plasma energy and colour can be far off if the moments are false. r²SCAN misplaces the f levels of Gd, so the transitions from or to them are unreliable.", "The lowest plasmon is taken as the first energy at which ε₁ rises through zero with an ε₂ under 2, or under 5 if that zero is sharp. The strongest peak of energy loss can lie far higher. Over 8 eV ε₁ often grazes zero, so the plasmon can be many eV wide, and another zero could have counted. Its energy hasn't been tested against measurement.", "The remaining notes are on the crystal's structure and ground state.", "r²SCAN can choose the wrong magnetic order in a metal."], "caution": "The crystal's structure or ground state is in some doubt; see the notes after the results.", "values": {"unscreened_plasma_energy_of_free_electrons_eV": 2.59, "least_unscreened_plasma_energy_over_polarisations_eV": 1.69, "polarisation_of_plasmon_and_onset": "in the direction in which the crystal conducts best", "lowest_plasmon_eV": 16.99, "interband_onset_eV": null, "reflectance_percent": {"450 nm": 41, "550 nm": 43, "633 nm": 47, "650 nm": 48}, "permittivity_at_633_nm": {"ε1": 1.2, "ε2": 15}, "interband_ε2": {"0.5 eV": 54, "0.75 eV": 39, "1 eV": 33, "1.25 eV": 29, "1.5 eV": 20, "2 eV": 14, "3 eV": 9.8, "5 eV": 10}, "colour_CIELAB": {"L*": 72, "a*": 3, "b*": 4, "C*": 5}, "sunlight_absorbed_by_an_opaque_piece_percent": 49, "daylight_through_a_10_nm_film_percent": 33, "width_of_hyperbolic_range_eV": 0.0, "absorption_of_a_small_sphere_in_water_um2_per_um3": {"400 to 700 nm": 17, "700 to 1350 nm": 6.0}, "mean_interband_ε2_from_800_to_2500_nm": 34}, "structure": {"cell": {"a": 11.896, "b": 3.365, "c": 5.773, "beta": 113.6}, "sites": [["Gd", "4i", 0.3917, 0, 0.1809], ["Mo", "4i", 0.1587, 0, 0.3238], ["C", "2a", 0, 0, 0], ["C", "4i", 0.2497, 0, 0.73]], "relaxed_in": "r²SCAN", "starting_structure": "a measured one from the Crystallography Open Database"}, "ground_state": {"method": "r²SCAN", "program": "dft", "energy_above_hull_meV_per_atom": 0, "magnetic_order": "antiferromagnetic"}, "notes_on_the_results": {"notes": ["The free electrons' plasma energy is 2.59 eV (3.2 at 51° from a, 2.7 along b and 1.7 at 27° from c). The plasmon is given for light polarised in the direction in which the crystal conducts best. That polarisation's ε₁ first rises through zero at 2.19 eV, but with an ε₂ of 14 that is too damped to count as a plasmon. The lowest zero that is sharp, or has little loss, is the plasmon at 16.99 eV.", "For light polarised in the direction in which the crystal conducts best, the ε₂ of the transitions between bands is already over 1 at 0.3 eV, the lowest energy that is looked at, so no onset is given. A clear window, in which it stays under 1 just above the plasmon, is looked for only where the plasmon lies under 5 eV.", "At 633 nm, by axis, ε is −1.8 + 16i at 55° from a, 1.1 + 12i at 31° from c and 4.3 + 16i along b. Depending on the polarisation, the reflectance runs from 43 to 52%, a contrast of 9 points.", "The absorption of a small sphere of it in water has no strong, clear peak between 0.5 and 5 eV, but rises to 42 μm² per μm³ by 5 eV. The sphere's plasmon needs ε₁ near −3.5 and a small ε₂.", "From 4.88 eV to 8 eV, the highest that is looked at, ε₁ is negative for one polarisation and positive for another, and that is the widest of several such stretches. But to count as hyperbolic it has to be larger in size than ε₂ in both, and no such range is 0.05 eV wide. Within that stretch it comes nearest at 5.93 eV, where ε is −2.2 + 7.6i along b and 2.4 + 8.4i at 19° from c.", "The remaining notes are on the crystal's structure and ground state.", "Learned potentials relaxed some other structures of this formula and put them higher, and DFT didn't calculate them, so one may still be lower."]}, "run_times": {"this_property": ["r²SCAN single point with independent-particle optics (14 atoms, 450 k-points, 133 empty bands, spin-polarised): 89 min on 16 vCPUs (AMD EPYC)."]}}